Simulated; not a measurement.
{"formula": "SrPtH2Cl8", "space_group": "P-1", "property": "orbital make-up of the electronic states", "method": {"name": "r²SCAN+rVV10, with Löwdin's projections of the states", "program": "our DFT code", "known_error": "In our tests on 61 crystals, our DFT code and VASP agreed within 0.05 eV on a centre and 1 point on a share nine times in ten, but another choice of orbitals often changes a share by 10 to 60% of itself, and typically moves a centre by 0.1 eV, or by 0.3 for an early metal's d and 0.7 for a metal's p."}, "notes": ["Our DFT code projects the states on free atoms' orbitals, made orthogonal by Löwdin's method, and our own script averages over energy, so counts and shares are approximate.", "A shell's centre is the mean energy of the middle 80% of its filled states, over all its element's atoms, and its marks are the means around their 10% and 90% points. Its count includes its share of the bonds, so a formally empty shell has one too.", "Energies are from the valence-band top, and states are counted down to −12 eV, or −17 for Cl 3p. A shell may have gaps between its marks, so its centre is a mean and needn't be a level. Weight in a distant band can pull a mark far out, and the centre too.", "The shares of the highest filled and the lowest empty state are means over any states that are degenerate with them. Those within 0.3 eV can differ, since a flatter band nearby can outweigh that state.", "The rest of the states lies in shells that aren't named, such as most elements' outer s, or in no orbital, as between the atoms. Most metals' empty p shells aren't projected on, so their neighbours' counts and shares take in part of that weight.", "The empty d shell of Sr is projected on for the shares, and not for the counts.", "The d shell of Sr is wide enough to take in part of the neighbours' states, so its weight in the filled states can be too high.", "These states are calculated without spin–orbit coupling, which would split Pt 5d.", "The remaining notes are on the crystal's structure and ground state.", "In our tests on compounds of Rh, Ir, Pd, Pt or Au with oxygen or a halogen, the gap in r²SCAN+rVV10 was typically 30 to 50% narrower than HSE06's, which may itself be too wide."], "structure": {"cell": {"a": 6.198, "b": 6.316, "c": 7.918, "alpha": 84.7, "beta": 70.32, "gamma": 77.93}, "sites": [["Sr", "1a", 0, 0, 0], ["Pt", "1b", 0, 0, 0.5], ["H", "2i", 0.2666, 0.6041, 0.7197], ["Cl", "2i", 0.2228, 0.1317, 0.6377], ["Cl", "2i", 0.2319, 0.6564, 0.4879], ["Cl", "2i", 0.2582, 0.0889, 0.2223], ["Cl", "2i", 0.2865, 0.5673, 0.8868]], "relaxed_in": "r²SCAN+rVV10", "starting_structure": "a calculated one from the Alexandria database"}, "values": {"filled_shells": {"Pt 5d": {"electrons_per_atom": 8.0, "centre_eV": -3.57, "lower_mark_eV": -5.2, "upper_mark_eV": -0.5}, "H 1s": {"electrons_per_atom": 0.5, "centre_eV": -5.65, "lower_mark_eV": -5.9, "upper_mark_eV": -4.6}, "Cl 3p": {"electrons_per_atom": 5.4, "centre_eV": -2.16, "lower_mark_eV": -5.0, "upper_mark_eV": -0.7}}, "shares_within_0.3_eV_of_the_valence_band_top_percent": {"Cl 3p": 75, "Pt 5d": 24, "the rest": 1}, "shares_within_0.3_eV_of_the_conduction_band_bottom_percent": {"Cl 3p": 54, "Pt 5d": 39, "Sr 4d": 1, "the rest": 6}, "shares_of_the_highest_filled_state_percent": {"Cl 3p": 76, "Pt 5d": 24, "the rest": 1}, "shares_of_the_lowest_empty_state_percent": {"Cl 3p": 53, "Pt 5d": 40, "the rest": 6}}, "ground_state": {"method": "r²SCAN+rVV10", "program": "our DFT code", "energy_above_hull_meV_per_atom": 49, "magnetic_order": "none"}, "run_times": {"this_property": ["Our DFT code, r²SCAN+rVV10 single point with density of states, 2 runs (12 atoms, 80 k-points, 720-point k-mesh for the density of states): 53 to 67 s each on 16 vCPUs (Intel Xeon).", "Of these, the runs added for the analysis of the shells (methods run: r²SCAN+rVV10) used 18 vCPU-minutes.", "Of these, the runs added for the analysis of the band edges (methods run: r²SCAN+rVV10) used 14 vCPU-minutes.", "A calculation may also rest on runs that weren't added for it."]}}